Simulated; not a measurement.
{"formula": "TbOsB4", "space_group": "Pbam", "property": "Bader charges", "method": {"name": "r²SCAN, with Bader's analysis of the density", "program": "our DFT code", "known_error": "In our tests on ten compounds of lanthanides with 4f in the core, our DFT code's charge on the lanthanide was 0.03 to 0.08 e higher than VASP's, and no other element's differed by more."}, "notes": ["A Bader charge is not an oxidation state: in a salt it's usually smaller, and in an alloy it also counts how the atoms share the space.", "Our own script averages the atoms' charges, and gives any maximum of the density on a bond between two like atoms of a non-metal or metalloid to those atoms.", "Electrons between the atoms, as in an electride, count as an atom's unless the density has a maximum there.", "The values leave out spin–orbit coupling.", "The remaining notes are on the crystal's structure and ground state.", "Tb is calculated as trivalent, with its 4f electrons held in the core, so their moment and levels are left out. Its PAW file is pslibrary's, regenerated with an added f projector that was set by agreement with VASP.", "The ground state's values with spin–orbit coupling are our DFT code's without it, plus the changes that VASP finds in r²SCAN, since our DFT code can't add it with our PAW files that hold 4f electrons in the core."], "values": {"mean_charges_e": {"Tb": 1.7, "Os": -0.06, "B": -0.41}, "mean_basin_volumes_Å3": {"Tb": 13.6, "Os": 15.2, "B": 8.2}}, "structure": {"cell": {"a": 5.966, "b": 11.544, "c": 3.572}, "sites": [["Tb", "4g", 0.1277, 0.1502, 0], ["Os", "4g", 0.1404, 0.4068, 0], ["B", "4h", 0.0253, 0.6908, 0.5], ["B", "4h", 0.1121, 0.5464, 0.5], ["B", "4h", 0.1372, 0.9699, 0.5], ["B", "4h", 0.2122, 0.8146, 0.5]], "relaxed_in": "r²SCAN", "starting_structure": "a calculated one from the Materials Project"}, "ground_state": {"method": "r²SCAN", "program": "our DFT code", "energy_above_hull_meV_per_atom": 0, "magnetic_order_without_4f_moments": "none"}, "run_times": {"this_property": ["Our DFT code, r²SCAN single point with Bader charges (24 atoms, 360 k-points): 37 s on 16 vCPUs (AMD EPYC)."]}}